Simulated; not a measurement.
{"formula": "Fe2Cr(PO4)3", "space_group": "R-3c", "property": "band gap", "method": {"name": "HSE06, without phonons or spin–orbit coupling", "program": "dft", "known_error": "In our tests on 44 magnetic insulators of 3d metals, HSE06 missed the measured gap, mostly an edge of absorption, by 0.7 eV on average, and was usually too wide."}, "notes": ["Excitations within a partly filled d shell can absorb light far below this gap.", "Coordinates of k are in the reciprocal axes of the conventional cell.", "The remaining notes are on the crystal's structure and ground state.", "r²SCAN+U can choose the wrong magnetic order, or give one to a crystal that really has none."], "structure": {"cell": {"a": 8.548, "c": 20.001}, "sites": [["Fe", "12c", 0, 0, 0.1464], ["Cr", "6b", 0, 0, 0], ["P", "18e", 0.2999, 0, 0.25], ["O", "36f", 0.0076, 0.1748, 0.9289], ["O", "36f", 0.0128, 0.2067, 0.3122]], "relaxed_in": "r²SCAN+U (U = 2.5 eV on Fe and 1 eV on Cr)", "starting_structure": "a calculated one from the Materials Project"}, "values": {"band_gap_eV": 4.03, "gap_type": "indirect, but nearly direct", "valence_top_at": "zone-boundary point k = (0.5, 0, 0.5)", "conduction_bottom_at": "zone-boundary point k = (0, 0.5, 1)", "least_direct_gap_eV": 4.05, "least_direct_gap_at": "zone-boundary point k = (0, 0, 1.5)", "sizes_of_the_largest_moments_within_atomic_spheres_μB": {"Fe": 4.01, "Cr": 2.54}}, "ground_state": {"method": "r²SCAN+U", "program": "dft", "energy_above_hull_meV_per_atom": 42, "band_gap_eV": 2.76, "magnetic_order": "antiferromagnetic"}, "run_times": {"this_property": ["HSE06 single point with band energies (36 atoms, 16 k-points, bands at 3 k-points, spin-polarised): 76 s on 16 vCPUs (AMD EPYC)."]}}